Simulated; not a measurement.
{"series": "Ti(CH3)Cl2* → Ti(CH3)Cl* + Cl*, on the clean faces of conductors", "what_changes": "the face", "about": "These values are gathered from the members' own records, and the series may have further members that aren't given here. A pair of members is compared in the methods that have both. The methods disagree on it if two put it in opposite orders, each by more than any stated margin, and it's otherwise too close to tell if one is within that margin. Signs are counted likewise. A percentage is null where the mean size is within the margin. Agreement between methods doesn't show that they're right.", "quantities": [{"quantity": "the reaction's energy, in eV", "methods_and_checks": ["Plane-wave PAW DFT. rev-vdW-DF2 made the structures and vibrations, from starts that learned potentials proposed, and r²SCAN+rVV10, optB88-vdW and RPBE are single points on those structures. optB88-vdW is close kin to rev-vdW-DF2, so their agreement shows little, and RPBE has no dispersion, so it binds large fragments too weakly. A star marks what is adsorbed. Each fragment is alone in its cell on a clean face, where a film that grows is crowded and rough. Energies are electronic, with no zero-point energy unless they say so. Against 9 binding energies of H, O and small molecules on Ru, Rh and Ir, derived from measurements, the mean absolute error was 0.33 eV (29% of the mean size) in rev-vdW-DF2, 0.49 (43%) in r²SCAN+rVV10, 0.33 (29%) in optB88-vdW and 0.29 (25%) in RPBE. In rev-vdW-DF2, all of them were too strong. RPBE's error is mostly that of NH₃ and two alkanes, which it binds too weakly or not at all. In rev-vdW-DF2, 7 differences between them of over 0.2 eV (0.61 on average) were 25% off, and 100% had the right sign. So rev-vdW-DF2 missed our pass mark (0.2 eV and 25%, with differences under 50% off and 85% right in sign). Trends between faces are barely tested. No measured case had a halogen, a precursor or a large ligand, or was on Mo or a compound. In all 26 whole reactions that were checked against tabulated enthalpies (of metal halides, carbonyls and RuO₄), all four methods put the way from the gaseous precursor to the film too far uphill, by a mean 1.6 to 1.9 eV a molecule (47% to 57% of the mean size). Their spread doesn't show this error, and how it's shared among the steps is unknown."], "members": [{"member": "Al₃Ti(110)", "note": "Ti(CH3)Cl2* has a moment in r²SCAN+rVV10 that differs from rev-vdW-DF2's by over 2 μB, so that energy may include the slab's own magnetism.", "rev-vdW-DF2": 0.36, "r²SCAN+rVV10": 0.5, "optB88-vdW": 0.37, "RPBE": 0.28}, {"member": "C49-TiSi₂(021)", "note": "Ti(CH3)Cl2* moves an atom of the slab by 1.48 Å, so it doesn't simply lie on the face as that was cut.", "rev-vdW-DF2": -0.26, "r²SCAN+rVV10": -0.33, "optB88-vdW": -0.16, "RPBE": -0.48}, {"member": "C54-TiSi₂(111)", "rev-vdW-DF2": 0.08, "r²SCAN+rVV10": 0.03, "optB88-vdW": 0.04, "RPBE": -0.2}, {"member": "C54-TiSi₂(131)", "rev-vdW-DF2": -0.13, "r²SCAN+rVV10": -0.07, "optB88-vdW": -0.13, "RPBE": -0.11}, {"member": "TiN(100)", "rev-vdW-DF2": 0.69, "r²SCAN+rVV10": 0.57, "optB88-vdW": 0.64, "RPBE": 0.58}, {"member": "Ti₅Si₃(0001)", "note": "Ti(CH3)Cl2* has no spin in r²SCAN+rVV10, which would make the slab a stronger magnet. Its energy includes rev-vdW-DF2's change with spin less the clean slab's, of -0.03 eV. Ti(CH3)Cl2* had the program's warning on its electronic state: unconfirmed state. Ti(CH3)Cl* has no spin in r²SCAN+rVV10, which would make the slab a stronger magnet. Its energy includes rev-vdW-DF2's change with spin less the clean slab's, of -0.04 eV. Ti(CH3)Cl* had the program's warning on its electronic state: unconfirmed state. Cl* has no spin in r²SCAN+rVV10, which would make the slab a stronger magnet. Its energy includes rev-vdW-DF2's change with spin less the clean slab's, of -0.03 eV. Cl* had the program's warning on its electronic state: unconfirmed state.", "rev-vdW-DF2": -0.55, "r²SCAN+rVV10": -0.54, "optB88-vdW": -0.49, "RPBE": -0.41}, {"member": "γ-TiAl(110)", "note": "Ti(CH3)Cl2* has a moment, but r²SCAN+rVV10 would make the whole slab a magnet. So that method ran without spin, and its energy includes rev-vdW-DF2's change with spin, of -0.01 eV. Ti(CH3)Cl2* has a moment in RPBE that differs from rev-vdW-DF2's by over 2 μB, so that energy may include the slab's own magnetism. Ti(CH3)Cl* has a moment, but r²SCAN+rVV10 would make the whole slab a magnet. So that method ran without spin, and its energy includes rev-vdW-DF2's change with spin, of -0.01 eV. Ti(CH3)Cl* has a moment in RPBE that differs from rev-vdW-DF2's by over 2 μB, so that energy may include the slab's own magnetism.", "rev-vdW-DF2": 0.36, "r²SCAN+rVV10": 0.39, "optB88-vdW": 0.37, "RPBE": 0.28}], "agreement": {"margin": 0.05, "all methods but RPBE": {"on_each_member's_sign": {"agree": 6, "disagree": 0, "too_close_to_tell": 1}, "on_each_pair's_order": {"agree": 19, "disagree": 0, "too_close_to_tell": 2}}, "all methods": {"on_each_member's_sign": {"agree": 6, "disagree": 1}, "on_each_pair's_order": {"agree": 17, "disagree": 2, "too_close_to_tell": 2}}, "r²SCAN+rVV10 against rev-vdW-DF2": {"on_each_member's_sign": {"agree": 6, "disagree": 0, "too_close_to_tell": 1}, "on_each_pair's_order": {"agree": 20, "disagree": 0, "too_close_to_tell": 1}, "mean_difference": 0.0, "mean_absolute_difference_as_percent_of_the_mean_size": 19.8, "mean_absolute_difference_in_changes_between_members_as_percent_of_their_mean_size": 20.6}, "optB88-vdW against rev-vdW-DF2": {"on_each_member's_sign": {"agree": 6, "disagree": 0, "too_close_to_tell": 1}, "on_each_pair's_order": {"agree": 19, "disagree": 0, "too_close_to_tell": 2}, "mean_difference": 0.0129, "mean_absolute_difference_as_percent_of_the_mean_size": 11.1, "mean_absolute_difference_in_changes_between_members_as_percent_of_their_mean_size": 12.1}, "RPBE against rev-vdW-DF2": {"on_each_member's_sign": {"agree": 6, "disagree": 1}, "on_each_pair's_order": {"agree": 18, "disagree": 2, "too_close_to_tell": 1}, "mean_difference": -0.0871, "mean_absolute_difference_as_percent_of_the_mean_size": 38.3, "mean_absolute_difference_in_changes_between_members_as_percent_of_their_mean_size": 32.5}}}, {"quantity": "the barrier, as the rise from the reactants to the highest of them, the top and the products, in eV", "methods_and_checks": ["Plane-wave PAW DFT. rev-vdW-DF2 made the structures and vibrations, from starts that learned potentials proposed, and r²SCAN+rVV10, optB88-vdW and RPBE are single points on those structures. optB88-vdW is close kin to rev-vdW-DF2, so their agreement shows little, and RPBE has no dispersion, so it binds large fragments too weakly. A star marks what is adsorbed. Each fragment is alone in its cell on a clean face, where a film that grows is crowded and rough. Energies are electronic, with no zero-point energy unless they say so. Against 15 barriers of small molecules on Ru, Rh, Ir and NiAl, derived from measurements (three are those of functionals that match molecular beams, one of them RPBE), the mean absolute error was 0.41 eV (46% of the mean size) in rev-vdW-DF2, 0.50 (55%) in r²SCAN+rVV10, 0.35 (39%) in optB88-vdW and 0.16 (18%) in RPBE. On average rev-vdW-DF2 put the 7 from the gas 0.56 eV (77%) too low, the 5 splittings on the surface 0.29 eV (31%) too low and the 3 recombinations 0.28 eV (22%) too high. In rev-vdW-DF2, 29 differences between them of over 0.2 eV (0.87 on average) were 58% off, and 86% had the right sign. So rev-vdW-DF2 missed our pass mark (0.2 eV and 25%, with differences under 50% off and 85% right in sign). RPBE met it. Trends between faces are barely tested. No measured case had a halogen, a precursor or a large ligand, or was on Mo or a silicide. In all 26 whole reactions that were checked against tabulated enthalpies (of metal halides, carbonyls and RuO₄), all four methods put the way from the gaseous precursor to the film too far uphill, by a mean 1.6 to 1.9 eV a molecule (47% to 57% of the mean size). Their spread doesn't show this error, and how it's shared among the steps is unknown."], "members": [{"member": "Al₃Ti(110)", "note": "In DFT a rough band between a minimum of the reactants and one of the products showed no saddle above both, so the top is the highest minimum on it. Ti(CH3)Cl2* has a moment in r²SCAN+rVV10 that differs from rev-vdW-DF2's by over 2 μB, so that energy may include the slab's own magnetism. The top has a moment in r²SCAN+rVV10 that differs from rev-vdW-DF2's by over 2 μB, so that energy may include the slab's own magnetism.", "rev-vdW-DF2": 0.39, "r²SCAN+rVV10": 0.5, "optB88-vdW": 0.39, "RPBE": 0.33}, {"member": "C49-TiSi₂(021)", "note": "The saddle's mode hardly changes the reacting Ti–Cl distance, so it's mainly another motion, such as a turn, a slide or an approach to the slab. Ti(CH3)Cl2* moves an atom of the slab by 1.48 Å, so it doesn't simply lie on the face as that was cut. On a rigid slab the saddle has no imaginary mode, so its lowest one is left out of the rates. ", "rev-vdW-DF2": 0.59, "r²SCAN+rVV10": 0.69, "optB88-vdW": 0.62, "RPBE": 0.49}, {"member": "C54-TiSi₂(111)", "rev-vdW-DF2": 0.3, "r²SCAN+rVV10": 0.33, "optB88-vdW": 0.24, "RPBE": 0.18}, {"member": "C54-TiSi₂(131)", "rev-vdW-DF2": 0.77, "r²SCAN+rVV10": 0.88, "optB88-vdW": 0.83, "RPBE": 0.93}, {"member": "TiN(100)", "rev-vdW-DF2": 0.99, "r²SCAN+rVV10": 0.92, "optB88-vdW": 0.95, "RPBE": 1.02}, {"member": "Ti₅Si₃(0001)", "note": "Ti(CH3)Cl2* has no spin in r²SCAN+rVV10, which would make the slab a stronger magnet. Its energy includes rev-vdW-DF2's change with spin less the clean slab's, of -0.03 eV. Ti(CH3)Cl2* had the program's warning on its electronic state: unconfirmed state. Ti(CH3)Cl* has no spin in r²SCAN+rVV10, which would make the slab a stronger magnet. Its energy includes rev-vdW-DF2's change with spin less the clean slab's, of -0.04 eV. Ti(CH3)Cl* had the program's warning on its electronic state: unconfirmed state. Cl* has no spin in r²SCAN+rVV10, which would make the slab a stronger magnet. Its energy includes rev-vdW-DF2's change with spin less the clean slab's, of -0.03 eV. Cl* had the program's warning on its electronic state: unconfirmed state. The top has no spin in r²SCAN+rVV10, which would make the slab a stronger magnet. Its energy includes rev-vdW-DF2's change with spin less the clean slab's, of -0.02 eV. The top had the program's warning on its electronic state: unconfirmed state.", "rev-vdW-DF2": 0.38, "r²SCAN+rVV10": 0.42, "optB88-vdW": 0.38, "RPBE": 0.44}, {"member": "γ-TiAl(110)", "note": "In DFT a rough band between a minimum of the reactants and one of the products showed no saddle above both, so the top is the highest minimum on it. Ti(CH3)Cl2* has a moment, but r²SCAN+rVV10 would make the whole slab a magnet. So that method ran without spin, and its energy includes rev-vdW-DF2's change with spin, of -0.01 eV. Ti(CH3)Cl2* has a moment in RPBE that differs from rev-vdW-DF2's by over 2 μB, so that energy may include the slab's own magnetism. Ti(CH3)Cl* has a moment, but r²SCAN+rVV10 would make the whole slab a magnet. So that method ran without spin, and its energy includes rev-vdW-DF2's change with spin, of -0.01 eV. Ti(CH3)Cl* has a moment in RPBE that differs from rev-vdW-DF2's by over 2 μB, so that energy may include the slab's own magnetism. The top has a moment, but r²SCAN+rVV10 would make the whole slab a magnet. So that method ran without spin, and its energy includes rev-vdW-DF2's change with spin, of -0.02 eV. The top has a moment in RPBE that differs from rev-vdW-DF2's by over 2 μB, so that energy may include the slab's own magnetism.", "rev-vdW-DF2": 0.39, "r²SCAN+rVV10": 0.45, "optB88-vdW": 0.39, "RPBE": 0.33}], "agreement": {"margin": 0.05, "all methods but RPBE": {"on_each_member's_sign": {"agree": 7, "disagree": 0}, "on_each_pair's_order": {"agree": 17, "disagree": 0, "too_close_to_tell": 4}}, "all methods": {"on_each_member's_sign": {"agree": 7, "disagree": 0}, "on_each_pair's_order": {"agree": 16, "disagree": 1, "too_close_to_tell": 4}}, "r²SCAN+rVV10 against rev-vdW-DF2": {"on_each_member's_sign": {"agree": 7, "disagree": 0}, "on_each_pair's_order": {"agree": 17, "disagree": 0, "too_close_to_tell": 4}, "mean_difference": 0.0543, "mean_absolute_difference_as_percent_of_the_mean_size": 13.6, "mean_absolute_difference_in_changes_between_members_as_percent_of_their_mean_size": 24.9}, "optB88-vdW against rev-vdW-DF2": {"on_each_member's_sign": {"agree": 7, "disagree": 0}, "on_each_pair's_order": {"agree": 18, "disagree": 0, "too_close_to_tell": 3}, "mean_difference": -0.00143, "mean_absolute_difference_as_percent_of_the_mean_size": 5.0, "mean_absolute_difference_in_changes_between_members_as_percent_of_their_mean_size": 16.4}, "RPBE against rev-vdW-DF2": {"on_each_member's_sign": {"agree": 7, "disagree": 0}, "on_each_pair's_order": {"agree": 17, "disagree": 0, "too_close_to_tell": 4}, "mean_difference": -0.0129, "mean_absolute_difference_as_percent_of_the_mean_size": 15.5, "mean_absolute_difference_in_changes_between_members_as_percent_of_their_mean_size": 41.0}}}]}